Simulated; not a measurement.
{"formula": "Pt2HfIn", "space_group": "P6_3/mmc", "property": "Bader charges", "method": {"name": "r²SCAN, with Bader's analysis of the density", "program": "our DFT code", "known_error": "In our tests on over 100 crystals, our DFT code's and VASP's mean charges of an element differed by 0.01 e in the median, and by about 0.3 e at most, in perchlorates, where our DFT code's match a calculation with all the electrons."}, "notes": ["A Bader charge is not an oxidation state: in a salt it's usually smaller, and in an alloy it also counts how the atoms share the space.", "Our own script averages the atoms' charges, and gives any maximum of the density on a bond between two like atoms of a non-metal or metalloid to those atoms.", "Electrons between the atoms, as in an electride, count as an atom's unless the density has a maximum there.", "The values leave out spin–orbit coupling."], "structure": {"cell": {"a": 4.465, "c": 8.577}, "sites": [["Pt", "4f", "1/3", "2/3", 0.5907], ["Hf", "2c", "1/3", "2/3", 0.25], ["In", "2a", 0, 0, 0]], "relaxed_in": "r²SCAN", "starting_structure": "a calculated one from the Alexandria database"}, "values": {"mean_charges_e": {"Pt": -1.31, "Hf": 1.93, "In": 0.69}, "mean_basin_volumes_Å3": {"Pt": 22.0, "Hf": 13.8, "In": 16.2}}, "ground_state": {"method": "r²SCAN", "program": "our DFT code", "energy_above_hull_meV_per_atom": 50, "magnetic_order": "none"}, "run_times": {"this_property": ["Our DFT code, r²SCAN single point with Bader charges (8 atoms, 726 k-points): 23 s on 4 vCPUs (AMD EPYC)."]}}